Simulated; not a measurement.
{"formula": "YZrCu4", "space_group": "P4/mmm", "property": "orbital make-up of the electronic states", "method": {"name": "r²SCAN, with Löwdin's projections of the states", "program": "our DFT code", "known_error": "In our tests on 61 crystals, our DFT code and VASP agreed within 0.05 eV on a centre and 1 point on a share nine times in ten, but another choice of orbitals often changes a share by 10 to 60% of itself, and typically moves a centre by 0.1 eV, or by 0.3 for an early metal's d and 0.7 for a metal's p."}, "notes": ["Our DFT code projects the states on free atoms' orbitals, made orthogonal by Löwdin's method, and our own script averages over energy, so counts and shares are approximate.", "A shell's centre is the mean energy of the middle 80% of its filled states, over all its element's atoms, and its marks are the means around their 10% and 90% points. Its count includes its share of the bonds, so a formally empty shell has one too.", "Energies are from the Fermi level, and states are counted down to −12 eV, or −17 for Y 4d and Zr 4d. A shell may have gaps between its marks, so its centre is a mean and needn't be a level. Weight in a distant band can pull a mark far out, and the centre too.", "Densities of states are of both spins, and are converged to about 5%, except beside narrow peaks and in dips. Those at the Fermi level are averaged over about 0.1 eV, so beside a steep edge they take in its tail.", "The rest of the states lies in shells that aren't named, such as most elements' outer s, or in no orbital, as between the atoms. Most metals' empty p shells aren't projected on, so their neighbours' counts and shares take in part of that weight.", "The d shell of Y is wide enough to take in part of the neighbours' states, so its weight in the filled states and at the Fermi level can be too high.", "The remaining notes are on the crystal's structure and ground state.", "r²SCAN can give a metal moments that are too large, or that the real one lacks, and can choose the wrong order."], "caution": "The crystal's structure or ground state is in some doubt; see the notes after the results.", "values": {"filled_shells": {"Y 4d": {"electrons_per_atom": 2.5, "centre_eV": -2.31, "lower_mark_eV": -4.7, "upper_mark_eV": -0.4}, "Zr 4d": {"electrons_per_atom": 3.3, "centre_eV": -2.35, "lower_mark_eV": -4.8, "upper_mark_eV": -0.3}, "Cu 3d": {"electrons_per_atom": 9.7, "centre_eV": -3.3, "lower_mark_eV": -4.2, "upper_mark_eV": -2.5}}, "states_at_the_fermi_level_per_eV_per_atom": 0.32, "mean_states_per_eV_per_atom_in_ranges_from_the_fermi_level": {"−1.5 to 0 eV": 0.46, "−0.3 to 0 eV": 0.49, "0 to 0.3 eV": 0.23, "0 to 1.5 eV": 0.52}, "shares_at_the_fermi_level_percent": {"Zr 4d": 37, "Y 4d": 22, "Cu 3d": 10, "the rest": 31}, "states_at_the_fermi_level_per_eV_per_atom_of_its_element": {"Y 4d": 0.42, "Zr 4d": 0.71, "Cu 3d": 0.049}}, "structure": {"cell": {"a": 3.355, "c": 8.683}, "sites": [["Y", "1a", 0, 0, 0], ["Zr", "1d", 0.5, 0.5, 0.5], ["Cu", "2g", 0, 0, 0.3298], ["Cu", "2h", 0.5, 0.5, 0.1936]], "relaxed_in": "r²SCAN", "starting_structure": "a calculated one from the Open Quantum Materials Database"}, "ground_state": {"method": "r²SCAN", "program": "our DFT code", "energy_above_hull_meV_per_atom": 87, "magnetic_order": "antiferromagnetic", "kind_of_order_is_decided_in_this_method": false}, "notes_on_the_results": {"notes": ["Within 1.5 eV of the Fermi level the density of states, per eV and atom and averaged over about 0.1 eV, is highest (0.94) at +1.35 eV. Within 1.5 eV of the Fermi level it is lowest (0.23) at +0.20 eV.", "The remaining notes are on the crystal's structure and ground state.", "The magnetic order is undecided, since the lowest states are too close to rank with confidence."]}, "run_times": {"this_property": ["Our DFT code, r²SCAN single point with density of states (12 atoms, 363 k-points, 1,600-point k-mesh for the density of states, spin-polarised): 20 s on 16 vCPUs (AMD EPYC)."]}}